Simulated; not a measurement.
{"formula": "Pd3B", "space_group": "Pnma", "property": "dilute substitutional solute", "of": {"solute": "Fe"}, "method": {"name": "r²SCAN supercell, relaxed in a fixed cell and corrected for its strain", "program": "dft", "known_error": "In pure non-magnetic metals, plain r²SCAN missed 22 measured heats of solution by 0.13 eV on average and up to 0.5, 32 changes of volume by 0.6 Å³ and up to 3.8, with transition metals' the worst, and 18 bindings with a vacancy by 0.07 eV and up to 0.2, and all three heats at saturation were 0.3 to 0.7 eV too high; no compound was checked."}, "notes": ["One atom of Fe took the place of one of Pd or B in a supercell of 64 atoms that repeats every 9.7 Å, and the atoms were relaxed in the fixed cell. Each of three unlike sites was calculated.", "An element's sites are numbered in the order in which the structure lists them."], "structure": {"cell": {"a": 5.483, "b": 7.629, "c": 4.862}, "sites": [["Pd", "4c", 0.0387, 0.25, 0.1587], ["Pd", "8d", 0.1791, 0.0718, 0.6762], ["B", "4c", 0.3886, 0.25, 0.9349]], "relaxed_in": "r²SCAN", "starting_structure": "a measured one from the Crystallography Open Database"}, "values": {"replaces": "Pd", "site": ["Pd", "8d", 0.1791, 0.0718, 0.6762], "heat_of_solution_from_its_element_eV": 0.35, "chemical_potential_of_the_replaced_atom_for_that_heat_from_its_element_eV": -0.23, "heat_of_solution_at_saturation_eV": 0.51, "change_of_volume_Å3_per_solute_atom": -2.2, "solute_moment_μB": 3.1}, "ground_state": {"method": "r²SCAN", "program": "dft", "energy_above_hull_meV_per_atom": 0, "magnetic_order": "none"}, "notes_on_the_results": {"notes": ["Its heat of solution on Pd2 is 0.35 eV, counted from ferromagnetic bcc Fe (space group Im-3m). That is for the growth of the host that favours the solute most, with a chemical potential, counted from the element at 0 K, of −0.23 eV for Pd, in equilibrium with solid Pd₂B from the Materials Project. The heat would be 0.52 eV on Pd1 and 1.23 eV on B, in the growth that favours each. So those differences needn't be site preferences. The Fe prefers the site of Pd2 to that of B by 1.08 eV where the host is grown poorest in Pd, and the site of Pd2 to that of B by 0.81 eV where it is poorest in B. At saturation the heat on Pd2 is 0.51 eV, with chemical potentials, counted from the elements at 0 K, of −0.11 eV for Fe and −0.19 eV for Pd, in equilibrium with solid Fe₂B from the Materials Project and solid FePd₂ from Alexandria. That heat depends on how stable solid FePd₂ really is, for which only a predicted structure was used. The higher the heat at saturation, the less dissolves. r²SCAN puts the magnetic metal Fe too low in energy beside many of its compounds, so a heat that is counted from it may be some tenths of an eV too high, above all where the solute loses its moment.", "With the Fe on Pd2, relaxing moves the nearest atoms: 2 B by 0.02 Å outwards on average. The Fe ends 0.09 Å off the site, and as nearest neighbours has 2 B at 2.22 to 2.27 Å. By the cell's stress and the host's bulk modulus, each atom of Fe would shrink the crystal by 2.2 Å³, or 17% of a mean atom's volume. The Fe has a moment of 3.09 μB. A real solute's may fluctuate or be screened, which this calculation can't show, and its size and heat depend on it. The cell has a net moment of 3.22 μB, along the solute's.", "On Pd1 the Fe would change the volume by −1.4 Å³, has a moment of 3.06 μB, and has 2 B at 2.13 to 2.34 Å. On B it would change the volume by +9.6 Å³, has a moment of 3.40 μB, and has 8 Pd at 2.36 to 2.67 Å.", "No site between the atoms was calculated. Each cell was relaxed again after the Fe had been pushed 0.3 Å off its place, so that no symmetry could hold it. That gained no more than 0.02 eV. A lower form may still have been missed. Zero-point motion and the entropy of vibrations are left out."]}, "run_times": {"this_property": ["Choice of a supercell: 2 s on 16 vCPUs (AMD EPYC).", "r²SCAN single point, 8 runs: from 18 s (16 atoms, 768 k-points) to 9.0 min (64 atoms, 192 k-points, spin-polarised) on 16 vCPUs (AMD EPYC), summing to 27 min.", "r²SCAN single point (64 atoms, 192 k-points, spin-polarised): 8.2 min on 32 vCPUs (AMD EPYC).", "r²SCAN relaxation in a fixed cell, 12 runs (64 atoms, 3×3×3 k-mesh): from 58 s (4 steps) to 7.0 min (spin-polarised, 6 steps) on 16 vCPUs (AMD EPYC), summing to 40 min.", "Together these used 22 vCPU-hours.", "Its runs, timed or not, include those on the perfect crystal, but not any shared ones behind its elements' energies and its competing phases."]}}